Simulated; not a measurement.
{"material": "amorphous SiO₂/largely crystalline HfO₂ with an oxide layer of 75% W and 25% Ce", "family": "dipole layers between amorphous silica and largely crystalline hafnia", "design": {"dopant": "W", "codopant": "Ce", "share": 25}, "added_cations_1e14_per_cm2": {"Ce": 1.81, "W": 5.44}, "method": "Learned potentials made this structure. NEP89 quenched the two films, and PET-MAD relaxed them, and then, with every mass set to 25 u, melted the middle of the stack at 5000 K, held it at 3200 K for 4.5 ps, cooled it to 1400 K in 9 ps and then to 100 K, and relaxed it. r²SCAN at 500 eV (PAW, Γ point, dipole correction) then relaxed it for up to 12 steps, towards 0.12 eV/Å. Atoms tagged 0 stayed where the potentials put them, and those tagged 2 moved as one body. The undoped stacks' and crystalline oxides' values were calculated beforehand in the DFT code, with the same PAW files. A threshold shift is the vacuum step of a blank, which is the same stack with a layer of HfO₂, less this stack's.", "check_against_measurements": "This method missed its check: for six elements, differences between mean shifts were 0.32 V off, where 0.25 was allowed and predicting no change gives 0.44. That supports a large change's direction, and not its size. The other quantities are unchecked. No measured shift was compared for Ce. No measured shift was compared for W.", "limits": "There is no silicon channel, gate metal or fixed charge, and the layer was put at the interface by hand. The potentials have no explicit long-range electrostatics. PET-MAD's energies favour large dipoles more than r²SCAN's do, so it probably exaggerates differences between layers. The slab's free faces can set its gap. The melt's height is fixed by an assumed volume for each oxide, which the added thickness mostly repeats.", "note": "This is one small glass. Its step scatters from glass to glass by 0.6 to 1.2 V, depending on the layer, so only the mean of many is a prediction. A state's shares are as the DFT code divides it among the atoms, and another division would give other shares.", "zero_of_the_shifts": "The blank only adds HfO₂ to HfO₂, which should shift nothing, yet its vacuum step lies 0.26 ± 0.05 V from that of the stack with no layer, for an unknown cause. So the zero of these shifts is unsure by about that much, and those from the blank were mostly more negative than the measured ones.", "threshold_shift_of_all_cells_V": {"mean": -0.38, "standard_error": 0.066, "cells": 123, "mean_from_the_stack_with_no_layer": -0.108}, "r2SCAN": {"vacuum_step_hafnia_less_silica_eV": -1.121, "slab_gap_eV": 1.349, "highest_filled_state_shares": {"O": 0.94, "Si": 0.0, "Hf": 0.06, "W": 0.0, "Ce": 0.0}, "lowest_empty_state_shares": {"O": 0.04, "Si": 0.0, "Hf": 0.0, "W": 0.0, "Ce": 0.96}, "threshold_shift_V": 0.066, "largest_force_left_eV_per_angstrom": 0.095, "dopants": {"Ce": {"effective_coordination_number": 5.21, "oxygen_bond_angstrom": 2.236, "share_of_its_oxygens_on_Si": 0.09, "share_of_its_oxygens_on_Hf": 0.36}, "W": {"effective_coordination_number": 4.8, "oxygen_bond_angstrom": 1.86, "share_of_its_oxygens_on_Si": 0.04, "share_of_its_oxygens_on_Hf": 0.57}}, "Si_O_Si_bridges": 47, "oxygens_on_one_Si": 2, "O_O_bonds": 0}, "structure_from_the_learned_potentials": {"cell_angstrom": [10.5, 10.5, 31.0], "elements": "O Si O O O Si Si Si Si O O Si O O Si O O Si O O O Si O O O O O Si Si Si O O O O O Si O Si O Si O O O Si Si O O O Si Si O O Si O Si O O O O O O Si O O Si O O O O O O Si Hf O O Hf O Hf O Hf O O Hf O Hf O O O O O Hf Hf Hf O O Hf O O O Hf O Hf O Hf O O O O Hf Hf Hf Hf O Hf O O O Hf O O O O O Hf O Hf O O O O Hf O O O O Hf O O O O O Hf O O O W O O O W W Ce W O O O O O O O O O O O O O W O Ce O O O W O", "tags": "000101101000011110101101111000110100010111000001100111101000011001010111222211211122221111112221221122221111221112222112212122111112211121222211111111111111111111111111111111", "positions_angstrom": [[9.705, 2.914, 5.501], [5.353, 4.503, 6.912], [2.316, 9.972, 6.026], [5.374, 3.956, 10.739], [0.91, 6.389, 7.842], [9.121, 6.172, 12.0], [5.192, 10.391, 12.185], [0.956, 6.766, 6.243], [1.564, 6.787, 12.007], [6.154, 0.969, 8.108], [7.594, 1.298, 5.94], [10.492, 2.656, 8.652], [0.578, 3.699, 7.556], [7.598, 8.641, 10.447], [3.865, 3.549, 9.963], [1.499, 6.943, 10.381], [2.108, 9.976, 10.418], [9.18, 1.547, 6.278], [5.299, 0.012, 10.537], [6.654, 5.392, 6.533], [0.669, 3.697, 12.258], [2.152, 9.771, 12.043], [1.204, 1.643, 9.03], [0.827, 0.066, 12.605], [8.041, 7.217, 12.651], [2.673, 3.16, 13.744], [8.768, 4.566, 12.088], [7.882, 5.614, 7.538], [3.874, 9.891, 6.563], [2.011, 6.292, 9.028], [0.083, 6.495, 12.578], [6.474, 6.289, 10.209], [5.508, 2.968, 6.395], [2.513, 5.538, 12.433], [10.183, 0.298, 5.928], [0.75, 9.684, 6.492], [4.953, 0.424, 5.86], [7.78, 7.192, 9.791], [9.308, 1.839, 7.877], [2.24, 3.933, 12.385], [10.069, 0.048, 10.335], [3.062, 3.101, 11.312], [0.666, 5.363, 5.42], [6.073, 1.426, 6.542], [3.725, 6.947, 6.725], [9.153, 5.271, 6.694], [5.13, 4.514, 8.533], [2.681, 4.73, 9.45], [9.756, 3.34, 11.612], [10.303, 4.247, 6.235], [4.221, 5.457, 6.268], [9.9, 3.329, 9.993], [0.948, 0.084, 9.458], [8.676, 9.857, 12.492], [6.285, 4.772, 9.687], [3.804, 10.355, 8.127], [9.333, 1.862, 12.135], [2.442, 7.147, 5.789], [4.506, 8.368, 6.488], [0.769, 9.697, 8.125], [0.193, 8.203, 6.026], [7.603, 8.702, 12.093], [6.088, 9.047, 12.549], [7.91, 7.113, 8.189], [4.909, 0.551, 9.077], [2.088, 8.218, 12.508], [7.689, 4.542, 8.76], [4.171, 2.084, 9.278], [3.37, 6.848, 8.321], [3.602, 10.281, 12.544], [9.12, 6.52, 10.408], [9.848, 0.326, 11.928], [0.891, 6.521, 25.142], [0.882, 2.519, 23.574], [0.89, 5.044, 23.758], [4.389, 1.267, 25.154], [2.59, 1.122, 21.733], [2.666, 10.167, 20.284], [2.64, 5.37, 25.574], [0.784, 2.126, 21.424], [5.748, 4.51, 18.175], [5.949, 9.043, 21.891], [6.138, 3.93, 24.048], [6.14, 0.119, 25.58], [0.887, 1.264, 25.154], [7.886, 10.298, 23.76], [7.36, 0.973, 19.59], [2.765, 3.645, 21.961], [4.693, 9.385, 15.944], [1.156, 0.913, 19.648], [6.239, 5.017, 20.192], [4.371, 2.186, 21.492], [7.889, 6.52, 25.145], [4.385, 7.768, 23.566], [0.889, 10.299, 23.752], [8.039, 7.536, 21.457], [2.637, 2.561, 25.528], [7.884, 2.52, 23.568], [8.125, 3.401, 19.678], [0.922, 0.781, 17.632], [6.141, 7.81, 25.522], [7.888, 1.269, 25.152], [4.39, 10.295, 23.765], [2.639, 3.928, 24.052], [9.535, 3.651, 21.9], [0.883, 3.624, 20.091], [7.521, 8.893, 20.013], [4.482, 0.676, 20.102], [6.138, 9.182, 24.05], [9.638, 9.185, 24.038], [8.347, 1.969, 18.031], [9.675, 4.89, 20.213], [9.585, 1.13, 21.425], [4.389, 6.515, 25.149], [2.632, 7.813, 25.519], [9.631, 2.564, 25.53], [7.884, 7.77, 23.559], [0.852, 7.622, 21.469], [2.664, 8.936, 21.926], [9.64, 5.375, 25.572], [4.388, 5.044, 23.759], [7.413, 2.089, 16.36], [9.639, 7.815, 25.509], [2.583, 4.899, 20.385], [4.385, 2.516, 23.569], [2.637, 9.181, 24.044], [2.296, 2.463, 17.414], [5.897, 9.801, 18.279], [10.272, 2.571, 17.698], [6.232, 1.012, 21.707], [4.378, 7.441, 21.483], [9.64, 0.12, 25.57], [6.139, 5.369, 25.573], [9.662, 8.804, 21.926], [7.578, 9.647, 15.83], [7.956, 2.174, 21.404], [2.634, 0.118, 25.573], [2.6, 6.421, 21.764], [7.888, 5.047, 23.757], [0.891, 7.769, 23.556], [6.136, 2.561, 25.523], [9.637, 3.932, 24.053], [6.102, 3.63, 21.695], [7.935, 6.035, 19.914], [1.313, 8.666, 19.759], [9.277, 9.124, 16.333], [5.856, 0.982, 13.176], [2.93, 10.303, 18.045], [9.687, 6.33, 21.668], [2.574, 2.366, 15.37], [4.273, 9.155, 17.629], [6.148, 0.707, 15.318], [6.16, 10.095, 20.261], [0.922, 3.634, 15.588], [4.404, 5.884, 20.086], [1.342, 1.068, 15.547], [3.501, 7.561, 17.658], [1.213, 5.871, 16.456], [3.97, 1.307, 15.236], [9.36, 0.28, 17.511], [6.209, 6.486, 21.682], [3.81, 3.828, 16.1], [2.554, 4.741, 18.255], [9.254, 7.639, 17.306], [0.718, 9.312, 17.009], [10.055, 5.011, 18.113], [4.32, 3.475, 17.834], [5.052, 1.929, 17.584], [1.03, 7.353, 17.917], [3.987, 3.28, 19.767], [0.911, 6.163, 19.921], [9.912, 8.739, 14.797], [0.972, 4.201, 17.288], [4.442, 8.771, 19.888]]}, "structure_after_r2SCAN": {"cell_angstrom": [10.5, 10.5, 31.0], "elements": "O Si O O O Si Si Si Si O O Si O O Si O O Si O O O Si O O O O O Si Si Si O O O O O Si O Si O Si O O O Si Si O O O Si Si O O Si O Si O O O O O O Si O O Si O O O O O O Si Hf O O Hf O Hf O Hf O O Hf O Hf O O O O O Hf Hf Hf O O Hf O O O Hf O Hf O Hf O O O O Hf Hf Hf Hf O Hf O O O Hf O O O O O Hf O Hf O O O O Hf O O O O Hf O O O O O Hf O O O W O O O W W Ce W O O O O O O O O O O O O O W O Ce O O O W O", "tags": "000101101000011110101101111000110100010111000001100111101000011001010111222211211122221111112221221122221111221112222112212122111112211121222211111111111111111111111111111111", "positions_angstrom": [[9.705, 2.914, 5.501], [5.353, 4.503, 6.912], [2.316, 9.972, 6.026], [5.392, 3.95, 10.739], [0.91, 6.389, 7.842], [9.132, 6.197, 12.005], [5.204, 10.424, 12.193], [0.956, 6.766, 6.243], [1.568, 6.841, 11.985], [6.154, 0.969, 8.108], [7.594, 1.298, 5.94], [10.492, 2.656, 8.652], [0.578, 3.699, 7.556], [7.596, 8.647, 10.445], [3.868, 3.543, 9.999], [1.487, 6.974, 10.362], [2.122, 10.001, 10.415], [9.18, 1.547, 6.278], [5.314, 0.028, 10.543], [6.654, 5.392, 6.533], [0.706, 3.72, 12.25], [2.169, 9.817, 12.041], [1.204, 1.643, 9.03], [0.847, 0.114, 12.602], [8.054, 7.247, 12.655], [2.668, 3.406, 13.866], [8.802, 4.588, 12.104], [7.882, 5.614, 7.538], [3.874, 9.891, 6.563], [2.011, 6.292, 9.028], [0.094, 6.54, 12.574], [6.477, 6.288, 10.207], [5.508, 2.968, 6.395], [2.533, 5.608, 12.396], [10.183, 0.298, 5.928], [0.75, 9.684, 6.492], [4.953, 0.424, 5.86], [7.78, 7.197, 9.79], [9.308, 1.839, 7.877], [2.265, 4.005, 12.416], [10.075, 0.057, 10.338], [3.108, 3.13, 11.391], [0.666, 5.363, 5.42], [6.073, 1.426, 6.542], [3.725, 6.947, 6.725], [9.153, 5.271, 6.694], [5.13, 4.514, 8.533], [2.684, 4.728, 9.481], [9.788, 3.365, 11.614], [10.303, 4.247, 6.235], [4.221, 5.457, 6.268], [9.915, 3.342, 9.995], [0.951, 0.087, 9.456], [8.694, 9.879, 12.483], [6.285, 4.772, 9.68], [3.804, 10.355, 8.127], [9.355, 1.891, 12.146], [2.442, 7.147, 5.789], [4.506, 8.368, 6.488], [0.769, 9.697, 8.125], [0.193, 8.203, 6.026], [7.614, 8.729, 12.087], [6.109, 9.089, 12.557], [7.91, 7.113, 8.189], [4.909, 0.551, 9.077], [2.092, 8.264, 12.497], [7.689, 4.542, 8.76], [4.158, 2.081, 9.301], [3.37, 6.848, 8.321], [3.618, 10.318, 12.552], [9.118, 6.528, 10.412], [9.867, 0.352, 11.929], [0.883, 6.945, 25.377], [0.874, 2.943, 23.808], [0.882, 5.468, 23.993], [4.38, 1.691, 25.389], [2.588, 1.546, 21.968], [2.675, 10.594, 20.517], [2.632, 5.794, 25.809], [0.785, 2.549, 21.661], [5.728, 4.98, 18.411], [5.899, 9.486, 22.119], [6.13, 4.354, 24.283], [6.132, 0.542, 25.815], [0.879, 1.688, 25.388], [7.878, 10.721, 23.994], [7.373, 1.413, 19.811], [2.758, 4.07, 22.192], [4.737, 9.856, 16.173], [1.156, 1.336, 19.875], [6.231, 5.47, 20.431], [4.362, 2.618, 21.728], [7.881, 6.944, 25.379], [4.377, 8.192, 23.801], [0.88, 10.723, 23.987], [8.054, 7.953, 21.697], [2.629, 2.984, 25.763], [7.876, 2.944, 23.803], [8.144, 3.832, 19.874], [0.935, 1.217, 17.872], [6.133, 8.234, 25.756], [7.88, 1.692, 25.387], [4.382, 10.719, 24.0], [2.63, 4.352, 24.287], [9.519, 4.084, 22.124], [0.877, 4.045, 20.327], [7.54, 9.337, 20.273], [4.486, 1.115, 20.349], [6.13, 9.606, 24.284], [9.63, 9.608, 24.273], [8.317, 2.377, 18.223], [9.67, 5.312, 20.432], [9.585, 1.558, 21.666], [4.381, 6.939, 25.384], [2.624, 8.237, 25.754], [9.623, 2.988, 25.765], [7.876, 8.194, 23.794], [0.85, 8.052, 21.697], [2.66, 9.362, 22.155], [9.632, 5.799, 25.807], [4.38, 5.468, 23.994], [7.362, 2.427, 16.553], [9.631, 8.239, 25.744], [2.562, 5.334, 20.63], [4.377, 2.94, 23.804], [2.629, 9.605, 24.279], [2.291, 2.911, 17.645], [5.914, 10.24, 18.531], [10.266, 3.004, 17.872], [6.256, 1.435, 21.943], [4.361, 7.873, 21.716], [9.632, 0.544, 25.805], [6.131, 5.792, 25.807], [9.663, 9.224, 22.155], [7.604, 10.066, 16.054], [7.964, 2.61, 21.623], [2.626, 0.542, 25.808], [2.584, 6.843, 22.012], [7.88, 5.471, 23.992], [0.883, 8.193, 23.79], [6.128, 2.985, 25.758], [9.629, 4.356, 24.288], [6.096, 4.06, 21.911], [7.939, 6.474, 20.146], [1.337, 9.079, 19.972], [9.329, 9.55, 16.553], [5.851, 1.035, 13.181], [2.951, 10.742, 18.268], [9.691, 6.746, 21.905], [2.649, 2.784, 15.571], [4.304, 9.606, 17.855], [6.224, 1.05, 15.338], [6.173, 10.528, 20.504], [1.005, 4.042, 15.771], [4.384, 6.317, 20.337], [1.473, 1.45, 15.798], [3.52, 8.015, 17.866], [1.203, 6.302, 16.644], [4.11, 1.793, 15.425], [9.362, 0.714, 17.723], [6.207, 6.926, 21.91], [3.814, 4.243, 16.317], [2.518, 5.208, 18.476], [9.291, 8.02, 17.437], [0.715, 9.745, 17.25], [10.095, 5.448, 18.326], [4.313, 3.921, 18.081], [5.046, 2.385, 17.875], [1.102, 7.742, 18.129], [3.952, 3.719, 19.992], [0.9, 6.596, 20.159], [9.948, 9.256, 14.989], [0.982, 4.603, 17.487], [4.428, 9.199, 20.106]]}, "run_times": ["melt and quench of 2 cells with the learned potential PET-MAD, 64 runs (174 atoms): 2,205 to 5,605 s each on 4 vCPUs (AMD EPYC, Intel Xeon).", "r²SCAN relaxation, 128 runs (174 atoms): 479 to 16,549 s each on 16 vCPUs (AMD EPYC, Intel Xeon).", "HSE06 single point, 4 runs (174 atoms): 662 to 1,140 s each on 16 vCPUs (AMD EPYC, Intel Xeon)."]}